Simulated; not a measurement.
{"formula": "CsFeScS3", "space_group": "Cmcm", "property": "magnetic ground state among collinear orders", "method": {"name": "r²SCAN", "program": "dft", "known_error": "On insulators without a U in our tests, it told rightly whether a magnet has a net moment or is an antiferromagnet in 124 of 135, missed measured ordered moments by 0.4 μB on average, and gave an order to 9 of 22 that really have none. Its competing phases and elements may have used any of our builds. Put on one zero, their energies agreed within 0.13 meV per atom in nine of ten, but about one magnetic run in fifty ended in another state."}, "notes": ["The moments are spins alone, and a site's is that within a sphere whose radius is about 0.4 of its atom's shortest bond.", "A label such as S2 counts that element's sites, in the structure's order.", "r²SCAN's large moments can open a gap in a chalcogenide or pnictide of Fe, Co or Ni that is really a metal, as FeSe is, though a real gap may also be over twice as wide.", "r²SCAN puts the magnetic metals Cr, Fe and Co too low in energy beside many of their compounds, so this crystal's energy above the hull may be too high."], "caution": "Some of these results are doubtful; see the notes after them.", "structure": {"cell": {"a": 3.85, "b": 15.614, "c": 9.977}, "sites": [["Cs", "4c", 0, 0.2576, 0.25], ["Fe", "4c", 0, 0.5291, 0.25], ["Sc", "4a", 0, 0, 0], ["S", "4c", 0, 0.9459, 0.25], ["S", "8f", 0, 0.3924, 0.5566]], "relaxed_in": "r²SCAN", "starting_structure": "a calculated one from the Open Quantum Materials Database"}, "values": {"magnetic_order": "antiferromagnetic", "kind_of_order_is_decided_in_this_method": true, "net_moment_μB_per_formula_unit": 0.0, "site_moments_μB": {"Fe": [3.17, -3.17], "S2": [0.07, -0.07]}, "list_of_orders": [{"order": "the ground state's order (spins opposed in all of the Fe–Fe pairs at 3.86 Å, all at 5.08 Å and half at 8.04 Å)", "energy_meV_per_magnetic_atom": -32}, {"order": "spins opposed in all of the Fe–Fe pairs at 3.86 Å, half at 5.08 Å and half at 8.04 Å", "energy_meV_per_magnetic_atom": -22}, {"order": "spins opposed in all of the Fe–Fe pairs at 3.86 Å, none at 5.08 Å and half at 8.04 Å", "energy_meV_per_magnetic_atom": -12.0}, {"order": "spins opposed in none of the Fe–Fe pairs at 3.86 Å, none at 5.08 Å and all at 8.04 Å", "energy_meV_per_magnetic_atom": -0.6}, {"order": "parallel spins", "energy_meV_per_magnetic_atom": 0}]}, "ground_state": {"method": "r²SCAN", "program": "dft", "energy_above_hull_meV_per_atom": 22}, "notes_on_the_results": {"notes": ["By their coarse meshes of k-points, the list's energies can be several meV off.", "Spins are opposed in all of the Fe–Fe pairs at 3.85 Å and in all at 5.07 Å. The spins form alternating (112) layers, 3.0 Å apart.", "This is the lowest state found from ten collinear starts. The list's distances and energies, per Fe, are from rougher runs with fewer k-points, on the structure relaxed from parallel spins. With the two compared states relaxed and with the full k-points, this state lies 33 meV per Fe below parallel spins. The list leaves out further states, from +23 up."]}}